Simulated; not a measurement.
{"formula": "Ag2HgGeTeS3", "space_group": "Cm", "property": "Seebeck coefficient against doping and temperature", "of": {"carriers": "holes"}, "method": {"name": "Boltzmann equation at a constant relaxation time, on HSE06's bands with spin–orbit coupling, as our own script fitted them to its levels and r²SCAN's", "program": "The DFT code and BoltzTraP2 26.3.1", "known_error": "In our tests on 16 doped crystals with gaps under 1 eV in r²SCAN, it missed 66 measured coefficients by 20 μV/K in the median, and nine in ten by under 70."}, "notes": ["BoltzTraP2 interpolated the bands from 455 k-points that symmetry leaves distinct, and misses further points near the edges by about 1 meV.", "Each mass is that of one parabolic band with as many holes and the same conductivity or Seebeck coefficient. Those are of the holes alone, and count the undoped crystal's own among them.", "The values without an axis are for grains of all orientations side by side. In so low a symmetry the axes are the conductivity's principal ones, which are found anew at each doping and temperature.", "While one sign of carrier conducts, the coefficient depends on how the relaxation time changes with energy, and not on its length. The second set of values has scattering in proportion to the density of states, which in doped crystals missed measurements by more, nearly always falling short, and sometimes had the wrong sign.", "The highest power factor is sought among the dopings of 10¹⁷ to 10²¹ per cm³ that give the coefficient the carriers' own sign, and leave the Fermi level within 0.5 eV of the gap.", "Doping only moves the Fermi level in the static crystal's bands, which is crude at 10²¹ per cm³. Phonon drag and polarons are left out, and whether the crystal can be so doped or so heated isn't calculated.", "The remaining notes are on the crystal's structure and ground state.", "r²SCAN+rVV10 puts Cu's and Ag's filled d levels too high, so such a compound's gap is typically 0.6 to 1.1 eV too narrow, and can close."], "caution": "Some of these results are doubtful; see the notes after them.", "values": {"net_doping_per_cm3": [1e+18, 1e+19, 1e+20, 1e+21], "seebeck_coefficient_microvolt_per_K": {"300 K": [582, 385, 199, 51], "600 K": [665, 468, 273, 94], "900 K": [301, 503, 313, 124]}, "seebeck_coefficient_with_scattering_by_density_of_states_microvolt_per_K": {"300 K": [503, 309, 142, 33], "600 K": [558, 416, 226, 68], "900 K": [-478, 243, 270, 95]}, "seebeck_coefficient_by_axis_microvolt_per_K": {"best conducting": {"300 K": [585, 388, 202, 54], "600 K": [670, 472, 276, 97], "900 K": [490, 510, 316, 126]}, "second": {"300 K": [574, 378, 192, 44], "600 K": [653, 458, 262, 82], "900 K": [79, 484, 300, 110]}, "third": {"300 K": [573, 376, 191, 42], "600 K": [649, 457, 262, 79], "900 K": [-211, 466, 304, 121]}}, "conductivity_over_relaxation_time_1e18_per_ohm_m_s": {"300 K": [0.036, 0.36, 3.6, 30], "600 K": [0.033, 0.33, 3.2, 27], "900 K": [0.046, 0.29, 2.9, 25]}, "conductivity_over_relaxation_time_by_axis_1e18_per_ohm_m_s": {"best conducting": {"300 K": [0.08, 0.8, 7.9, 68], "600 K": [0.074, 0.74, 7.3, 64], "900 K": [0.088, 0.67, 6.6, 59]}, "second": {"300 K": [0.022, 0.22, 2.1, 15], "600 K": [0.018, 0.18, 1.8, 14], "900 K": [0.032, 0.16, 1.5, 12]}, "third": {"300 K": [0.0072, 0.072, 0.69, 5.1], "600 K": [0.006, 0.06, 0.58, 4.5], "900 K": [0.019, 0.052, 0.5, 4.0]}}, "undoped_seebeck_coefficient_microvolt_per_K": {"600 K": -419, "900 K": -281}, "undoped_seebeck_coefficient_with_scattering_by_density_of_states_microvolt_per_K": {"600 K": -654, "900 K": -427}, "undoped_seebeck_coefficient_by_axis_microvolt_per_K": {"best conducting": {"600 K": -164, "900 K": -92}, "second": {"600 K": -561, "900 K": -395}, "third": {"600 K": -634, "900 K": -434}}, "undoped_conductivity_over_relaxation_time_1e18_per_ohm_m_s": {"600 K": 0.0024, "900 K": 0.057}, "undoped_conductivity_over_relaxation_time_by_axis_1e18_per_ohm_m_s": {"best conducting": {"600 K": 0.0029, "900 K": 0.07}, "second": {"600 K": 0.0024, "900 K": 0.056}, "third": {"600 K": 0.0019, "900 K": 0.045}}, "undoped_carriers_of_each_sign_per_cm3": {"600 K": 1.2e+16, "900 K": 3.2e+17}, "fermi_level_below_the_valence_band_top_eV": {"300 K": [-0.1, -0.04, 0.03, 0.17], "600 K": [-0.27, -0.15, -0.02, 0.16], "900 K": [-0.45, -0.28, -0.09, 0.14]}, "conductivity_mass_in_electron_masses": {"300 K": [0.78, 0.78, 0.79, 0.95], "600 K": [0.86, 0.86, 0.88, 1.0], "900 K": [0.97, 0.97, 0.98, 1.1]}, "seebeck_mass_in_electron_masses": {"300 K": [2.0, 2.0, 2.0, 1.7], "600 K": [1.9, 1.9, 1.9, 1.7], "900 K": [1.8, 1.8, 1.7, 1.6]}, "highest_power_factor_over_relaxation_time_1e10_W_per_m_K2_s": {"300 K": 15, "600 K": 31, "900 K": 43}, "doping_at_that_power_factor_per_cm3": {"300 K": 2e+20, "600 K": 4e+20, "900 K": 5e+20}, "seebeck_coefficient_at_that_power_factor_microvolt_per_K": {"300 K": 146, "600 K": 167, "900 K": 175}, "gap_of_these_bands_eV": 0.8}, "structure": {"cell": {"a": 8.299, "b": 7.956, "c": 7.139, "beta": 124.1}, "sites": [["Ag", "4b", 0, 0.1998, 0], ["Hg", "2a", 0.4423, 0, 0.477], ["Ge", "2a", 0.9406, 0, 0.4612], ["Te", "2a", 0.3139, 0, 0.7557], ["S", "2a", 0.8216, 0, 0.6726], ["S", "4b", 0.3535, 0.2756, 0.2332]], "relaxed_in": "r²SCAN+rVV10", "starting_structure": "a calculated one from the Open Quantum Materials Database"}, "ground_state": {"method": "r²SCAN+rVV10", "program": "dft", "energy_above_hull_meV_per_atom": 41, "magnetic_order": "none"}, "notes_on_the_results": {"notes": ["The bands are r²SCAN's, corrected by a fit to HSE06's own levels at 40 k-points. Near the edges the fit misses a point that is left out of it by about 3 meV, on average.", "The bands have a gap of 0.80 eV, against a gap of 0.27 eV in r²SCAN with spin–orbit coupling. HSE06 was made self-consistent on a thin k-mesh, which can widen a narrow gap by about 0.05 eV.", "Within 0.3 eV of their top, the valence bands have maxima at a point near k = (0.64, 0, −0.15) (2 valleys, in one spin–orbit branch) and at a point near k = (0.67, 0, −0.17) (2 valleys, in one spin–orbit branch, 0.02 eV lower). Here k is in the reciprocal axes of the conventional cell. Valleys with a barrier of under 15 meV between them count as one. Where the coupling parts the spins, a valley that is named for a point may lie beside it.", "The undoped crystal's own electrons and holes change the coefficient by 10 μV/K or more up to 10¹⁸ per cm³ at 900 K, and the second set's often at heavier doping and lower temperature too. Those values hang on the gap, and on giving electrons and holes the same relaxation time.", "The undoped values hang on the gap, and the coefficient above all on the assumption that electrons and holes have the same relaxation time. At 600 K they hold only for a perfect crystal, since a real one's defects can outnumber so few carriers. At 300 K the gap is too wide for the sums to give them."]}, "run_times": {"this_property": ["r²SCAN single point, 2 runs (8 atoms): 12 s (60 k-points) and 14 s (200 k-points) on 4 vCPUs.", "r²SCAN single point with band energies (8 atoms, 128 k-points, bands at 173 k-points): 14 s on 16 vCPUs (AMD EPYC).", "r²SCAN single point with band energies (8 atoms, 128 k-points, bands at 31 k-points): 16 s on 4 vCPUs (Intel Xeon 6975P-C).", "r²SCAN+SOC single point with band energies, 9 runs (8 atoms, 100 k-points): from 17 s (bands at 10 k-points) to 46 s (bands at 90 k-points) on 16 vCPUs (AMD EPYC), summing to 5.0 min.", "Gaussian-process model of a hybrid's correction to the bands, 3 runs: 2 to 3 s each on 4 vCPUs (AMD EPYC), summing to 7 s.", "HSE06+SOC single point with band energies, 2 runs (8 atoms, 3×3×3 k-mesh, light settings): 2.8 min (bands at 12 k-points) and 3.7 min (bands at 18 k-points) on 16 vCPUs (AMD EPYC).", "BoltzTraP2, band interpolation and Boltzmann transport (8 atoms, 8 bands, 455 irreducible k-points): 23 s on 4 vCPUs (AMD EPYC).", "BoltzTraP2, band interpolation and search for valleys (8 atoms, 8 bands, 455 irreducible k-points): 20 s on 4 vCPUs (AMD EPYC).", "Together these used 3.2 vCPU-hours."]}}